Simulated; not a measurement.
{"formula": "Sr2SnSe5", "space_group": "P2_12_12", "property": "the gap and the moments in a hybrid functional", "method": {"name": "a hybrid functional, starting from the crystal as relaxed in r²SCAN+rVV10", "program": "dft", "settings": {"hybrid": "r2SCANh"}, "run_in": "r²SCANh", "as_run": ["The DFT code calculated the crystal as relaxed in r²SCAN+rVV10, with no atom moved, in r²SCANh, which has 10% exact exchange at every range, with the rest of exchange and correlation from r²SCAN."], "in_general": "Bands and any moments are made self-consistent in the hybrid from the ground state's magnetic order, with atoms held and without spin–orbit coupling. The less a crystal screens, the more exact exchange it needs. In our tests against 125 nonmagnetic solids' measured gaps, HSE06 was mostly nearer where PBE0 gave under 5 eV, which averaged 0.5 too wide. PBE0 was nearer above. Beyond 6.5 eV both fell short. The DFT code gives the levels and the moments, and our own scripts find the band edges among them."}, "notes": ["The DFT code calculated the crystal as relaxed in r²SCAN+rVV10, with no atom moved, in r²SCANh, which has 10% exact exchange at every range, with the rest of exchange and correlation from r²SCAN."], "structure": {"cell": {"a": 12.113, "b": 16.569, "c": 8.609}, "sites": [["Sr", "4c", 0.1154, 0.1786, 0.2555], ["Sr", "4c", 0.1185, 0.1793, 0.758], ["Sr", "4c", 0.2461, 0.4305, 0.2426], ["Sr", "4c", 0.2484, 0.4292, 0.74], ["Sn", "4c", 0.0529, 0.6051, 0.5068], ["Sn", "4c", 0.09, 0.672, 0.9859], ["Se", "2a", 0, 0, 0.3462], ["Se", "2a", 0, 0, 0.8393], ["Se", "2b", 0, 0.5, 0.2789], ["Se", "2b", 0, 0.5, 0.727], ["Se", "4c", 0.0574, 0.8904, 0.5117], ["Se", "4c", 0.061, 0.8917, 0.0104], ["Se", "4c", 0.1208, 0.3255, 0.9954], ["Se", "4c", 0.1314, 0.3186, 0.4949], ["Se", "4c", 0.1267, 0.736, 0.7183], ["Se", "4c", 0.1317, 0.7488, 0.2328], ["Se", "4c", 0.2418, 0.0726, 0.5133], ["Se", "4c", 0.2462, 0.5697, 0.9875]], "relaxed_in": "r²SCAN+rVV10", "starting_structure": "a measured one from the Crystallography Open Database"}, "values": {"band_gap_by_r²SCANh_in_eV": 1.82}, "notes_on_the_results": {"notes": ["Band gap (r²SCANh): 1.82 eV, indirect, from the zone-boundary point k = (0, 0, 0.5) to Γ. The least direct gap is 1.88 eV, at Γ. r²SCAN+rVV10's own gap is 1.29 eV, and its least direct gap is 1.36 eV. Here k is in the reciprocal axes of the conventional cell."]}, "run_times": {"this_calculation": ["r²SCANh single point with band energies (64 atoms, 4 k-points, bands at 2 k-points): 2.9 min on 32 vCPUs (AMD EPYC)."]}}